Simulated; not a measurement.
{"subject": "3C-SiC with Te on 6.25% of the C sites (3.0×10²¹ cm⁻³)", "series": ["Dopants on 6.25% of the C sites of 3C-SiC (3.0×10²¹ cm⁻³)", "Te on C in 3C-SiC"], "host": {"name": "3C-SiC", "space_group": "F-43m", "conventional_vectors_ang": {"a": [4.357, 0.0, 0.0], "b": [0.0, 0.0, 4.357], "c": [0.0, -4.357, 0.0]}, "about": "Its lattice was relaxed beforehand in our DFT code, with r²SCAN.", "conduction_edge_at": "X", "valence_edge_at": "Γ"}, "cell": {"about": "One neutral dopant in a periodic cell with the undoped lattice, so the dopants form an ordered array, all of them substitutional, with no pairs, clusters or compensating defects. It doesn't show whether so much can be dissolved, or how much of it would be active in a real sample. In particular, one neutral dopant can't form a negative DX centre by taking another's electron.", "formula": "Si16C15Te", "nearest_dopants_apart_ang": 7.5, "vectors_ang": [[-4.357, 4.357, 4.357], [4.357, -4.357, 4.357], [4.357, 4.357, -4.357]]}, "structure": {"method": "r²SCAN in VASP 6.6.1 (our patched build), on a k-mesh of 4×4×4, shifted off Γ, with our own optimiser. PBEsol first relaxed 6 starts with no symmetry in a cell of 64 atoms: the dopant on its site, with its neighbours moved out or in, with a bond broken in either of two ways, and shaken. r²SCAN then relaxed the lowest few there, each with the symmetry that it nearly had, and the best once more with no symmetry and a bond stretched. The lowest, and up to three others that might be lower at this concentration, were then relaxed in this cell. A form with less symmetry is taken only if it's lower by about 0.03 eV. In r²SCAN, a dopant whose valence differs from the replaced atom's began with a moment, and unless one is given lost it, or was lower without it. A hybrid's own relaxation, which wasn't run, might trap a carrier that this leaves free.", "known_error": "The search can miss a lower form for a dopant with two or more spare electrons. ", "site": "C site, beside 4 Si", "point_group": "-43m", "keeps_the_site's_symmetry": true, "dopant's_move_ang": 0.0, "bonds_ang": ["Si 2.370", "Si 2.370", "Si 2.370", "Si 2.370"], "the_replaced_atom's_bonds_ang": ["Si 1.887", "Si 1.887", "Si 1.887", "Si 1.887"], "atoms_near_the_dopant_ang": ["Te 0.000 0.000 0.000", "Si -1.369 1.369 1.369", "Si -1.368 -1.368 -1.368", "Si 1.368 1.369 -1.368", "Si 1.368 -1.368 1.369", "C -0.009 -2.228 2.228", "C -0.009 2.228 -2.228", "C -2.228 -0.009 2.228", "C 2.228 2.228 0.009", "C 2.228 0.009 2.228", "C -2.228 2.228 -0.009", "C 0.009 2.228 2.228", "C 0.009 -2.228 -2.228", "C 2.228 -0.009 -2.228", "C 2.228 -2.228 -0.009", "C -2.228 0.009 -2.228", "C -2.228 -2.228 0.009", "Si -1.065 -1.065 3.270", "Si 3.270 1.065 1.065", "Si -1.065 3.270 -1.065", "Si 1.065 -3.270 -1.065", "Si 1.065 3.270 1.065", "Si 1.065 1.065 3.270", "Si 1.065 -1.065 -3.270", "Si -1.065 -3.270 1.065", "Si 3.270 -1.065 -1.065", "Si -1.065 1.065 -3.270", "Si -3.270 1.065 -1.065", "Si -3.270 -1.065 1.065"]}, "lattice_strain": {"method": "r²SCAN in VASP 6.6.1 (our patched build): the doped cell's stress, less the undoped cell's and corrected for the plane waves' cutoff and the forces left on its atoms, over the host's stiffness. This is the strain that would free the cell, to first order, averaged over the dopant's orientations. It includes the free carriers' own effect. The bands below are at the undoped lattice, and the gap's further change is the undoped host's under this strain, in r²SCAN.", "known_error": "Against measured lattices, for 17 dopants in Si, Ge, diamond, GaAs, GaSb and two oxides, the median error in the strain over the dopants' density was 0.25 Å³, or 9%, with every sign right, which passed our check. In those oxides, Nb's in SrTiO₃ was 1% too large, and Sn's in In₂O₃ 37% too small. It has no layered host.", "mean_linear_strain_percent": 2.115, "linear_strain_over_the_dopants'_density_ang3": 7.0, "gap's_further_change_eV": 0.041}, "bands": {"method": "Each method is a self-consistent run in VASP 6.6.1 (our patched build) on the structure above, with a Gaussian smearing of 0.08 eV and no spin–orbit coupling. Our own script unfolds its orbitals by projecting them on the host's Bloch states. A doped cell's band edge is where most of the weight of the host's edge state has gone, so the dopant's own states may lie in the gap beyond it. Where the dopant splits degenerate states, an edge or valley is the mean of those that fold onto one k-point of the cell. Changes are from the same cell with no dopant, and an edge's own shift is against the mean potential at the cores of the host's atoms beyond the dopant's neighbours. A share on an atom is that of the weight within all the atoms' spheres. Carriers count as free where over half of their orbital (or 35%, if that gives a whole number of them) lies on the host's few states nearest the edge, or nearly all on its nearest dozen, and the edge itself holds some. Two filled orbitals that share one such state evenly count as one. The plane waves reach 430 eV, with the PAW files C_GW, Si_GW and Te_GW. The undoped host's Fermi surface for that many carriers comes from fine k-meshes of its primitive cell, in the same method, at 0 K, and gives the rigid bands' values. The unfolded band's shift and slope at 2 pairs of k-points then give the values with the dopant, and those with the same carriers in a uniform background in its place. Those points lie away from the array's Bragg planes, on HSE06's surface for the nearest of 0.5, 1, 2 or 3 carriers in the cell. An ordered array also slows an orbital just by mixing in the host's states that it folds nearby, as a random alloy wouldn't. So the slope is divided by that which the same mixture of up to 14 of the nearest would have in the rigid bands. The Fermi level and the edges keep the array's repulsion between those states, except among nearly level ones, whose mean is taken. The optical mass is ne²/ε₀ωp², with ωp unscreened, so a measured plasma edge lies lower by about √ε∞. It has no enhancement by phonons. None of these functionals has the carriers' dynamical screening, which narrows a real doped crystal's gap, and only the hybrid has part of their exchange. The array folds host states near the conduction edge onto each other, and the dopant's self-consistent potential mixes them. The scattering potential is the root-mean-square matrix element between those that first become nearly level, about 0.00 eV from the edge and 1.44 Å⁻¹ apart, times the cell's volume. Where a second band is nearly level at the same wavevector, the mean includes the element with it too, which may be zero by symmetry. In the Born approximation the rate of scattering between them goes as its square. It isn't a mobility, and says nothing of scattering between other states. It's left out where the dopant mixes them strongly with further levels. Levels are from the doped cell's valence edge, and their ranges are over the k-points that were run. The dopant's own are the states with over a quarter of their weight on it, within the energies that were looked at.", "known_error": "The masses missed our check against measured plasma energies: for 10 pairs of host and dopant, HSE06's median error was 32%, and the meta-GGAs' 19 to 34%. In HSE06, Mo in In₂O₃ got no mass, and counts as a miss. P in Ge was within 1%, Sn in In₂O₃ about 10% too light, C in GaAs 45% too heavy, and Nb in SrTiO₃ 65% too light. Two labs' masses for Al in ZnO themselves differ by a factor of 1.8. The rise of the absorption edge, or of the Fermi level over the valence edge, missed our check: for 10 donors in oxides and GaN, HSE06's was always above the measured one, by a median of 0.24 eV, or 82%, and the meta-GGAs' by 0.23 to 0.29 eV. It had the right order in 39 of the 41 pairs of one lab's samples that differ by over 0.05 eV. The gap's narrowing by carriers missed our check: for Si in β-Ga₂O₃ and Zn in GaAs, HSE06 gave only about 12% of that inferred from measurements, and the meta-GGAs about 5%. In our tests on F in ZnO and Al in Si, a cutoff of 620 eV with finer grids moved the meta-GGAs' change of gap, Fermi level and mass by at most 1%. For Al in 54 atoms of Si, a finer k-mesh moved HSE06's by 3%, 1% and under 1%. The array's shape matters. For 147 dopants in two shapes of cell, scaled to one concentration, r²SCAN's change of gap differed by a median of 0.012 eV (28% of it), and for one in ten by over 0.04 eV, or more than its own size. Between two shapes of cell, for 120 donors and acceptors in r²SCAN, the dopant's effect on the Fermi level differed by a median of 0.006 eV (2% of its depth), and for one in ten by over 0.04 eV (9%). Its effect on the mass differed by under 4% of the mass for nine in ten.", "HSE06, a screened hybrid": {"k_mesh": "3×3×3, through Γ", "spin": "It was run without spin.", "outcome": "Each dopant gives 2 free electrons to the host's conduction band, or 6.0×10²¹ cm⁻³.", "undoped_gap_eV": 2.223, "gap_change_eV": -0.696, "conduction_edge": {"shift_eV": -0.505, "weight_kept_percent": 97, "on_the_dopant_percent": 7.4, "split_between": [{"shift_eV": -1.72, "weight_percent": 31}, {"shift_eV": 0.064, "weight_percent": 66}]}, "valence_edge": {"shift_eV": 0.191, "weight_kept_percent": 76, "on_the_dopant_percent": 22.0, "split_between": [{"shift_eV": -0.974, "weight_percent": 20}, {"shift_eV": 0.191, "weight_percent": 76}]}, "free_electrons": {"undoped_in_a_uniform_background": {"gap_change_eV": -0.203, "optical_mass_in_electron_masses": 0.433, "unscreened_plasma_energy_eV": 4.39}, "undoped_with_rigid_bands": {"optical_mass_in_electron_masses": 0.452, "unscreened_plasma_energy_eV": 4.3, "states_at_the_fermi_level_per_eV_cm3": 7.9e+21}}, "band_at_the_fermi_surface": {"slope_over_the_undoped_band's": 1.06, "at_each_pair_of_k_points": [1.07, 1.05], "with_only_the_seven_nearest_put_down_to_the_array": 1.03, "with_the_array's_own_slowing": 1.08, "weight_kept_percent": 69, "on_the_dopant_percent": 7.7, "mostly_in_its_shell": "p", "on_the_replaced_atom_when_undoped_percent": 1.4}, "scattering_potential_for_electrons_eV_ang3": 190.0, "dopant's_own_levels": [{"shell": "p", "lies": "in the valence band", "mean_eV": -0.69, "range_eV": [-0.81, -0.52], "filled_percent": 100, "on_the_dopant_percent": 29}], "energies_looked_at_eV": [-1.2, 5.0], "notes": ["It's given no Fermi level with the dopant, for the reason in another method's note.", "The mass with the dopant is rough, and may change much with the cell, since the band keeps only 69% of its weight at the sampled k-points."]}, "r²SCAN, a meta-GGA": {"k_mesh": "6×6×6, shifted off Γ", "spin": "It was run without spin.", "outcome": "Each dopant gives 2 free electrons to the host's conduction band, or 6.0×10²¹ cm⁻³.", "undoped_gap_eV": 1.72, "gap_change_eV": -0.567, "conduction_edge": {"shift_eV": -0.395, "weight_kept_percent": 96, "on_the_dopant_percent": 7.3, "split_between": [{"shift_eV": -1.521, "weight_percent": 31}, {"shift_eV": 0.131, "weight_percent": 66}]}, "valence_edge": {"shift_eV": 0.172, "weight_kept_percent": 77, "on_the_dopant_percent": 21.0, "split_between": [{"shift_eV": -0.958, "weight_percent": 19}, {"shift_eV": 0.172, "weight_percent": 77}]}, "free_electrons": {"undoped_in_a_uniform_background": {"gap_change_eV": -0.056, "optical_mass_in_electron_masses": 0.46, "unscreened_plasma_energy_eV": 4.26}, "undoped_with_rigid_bands": {"optical_mass_in_electron_masses": 0.464, "unscreened_plasma_energy_eV": 4.24, "states_at_the_fermi_level_per_eV_cm3": 8.1e+21}, "rigid_bands'_change_with_spin_orbit_coupling": {"fermi_level's_depth_eV": 0.0, "optical_mass_percent": 0}}, "band_at_the_fermi_surface": {"slope_over_the_undoped_band's": 1.01, "at_each_pair_of_k_points": [1.02, 1.0], "with_only_the_seven_nearest_put_down_to_the_array": 0.99, "with_the_array's_own_slowing": 1.03, "weight_kept_percent": 68, "on_the_dopant_percent": 7.6, "mostly_in_its_shell": "p", "on_the_replaced_atom_when_undoped_percent": 1.3}, "scattering_potential_for_electrons_eV_ang3": 180.0, "dopant's_own_levels": [{"shell": "p", "lies": "in the valence band", "mean_eV": -0.83, "range_eV": [-1.13, -0.33], "filled_percent": 100, "on_the_dopant_percent": 28}], "energies_looked_at_eV": [-1.1, 4.7], "notes": ["The dopant's effect on the Fermi level's depth is uncertain. Against the uniform background it's -0.41 eV by the sampled k-points, but -0.17 eV by the two cells' own k-meshes, of a depth of 1.01 eV.", "The mass with the dopant is rough, and may change much with the cell, since the band keeps only 68% of its weight at the sampled k-points."]}, "TASK, a meta-GGA made for band gaps": {"k_mesh": "6×6×6, shifted off Γ", "spin": "It was run without spin.", "outcome": "Each dopant gives 2 free electrons to the host's conduction band, or 6.0×10²¹ cm⁻³.", "undoped_gap_eV": 1.99, "gap_change_eV": -0.675, "conduction_edge": {"shift_eV": -0.479, "weight_kept_percent": 97, "on_the_dopant_percent": 7.3, "split_between": [{"shift_eV": -1.757, "weight_percent": 31}, {"shift_eV": 0.118, "weight_percent": 66}]}, "valence_edge": {"shift_eV": 0.196, "weight_kept_percent": 77, "on_the_dopant_percent": 21.0, "split_between": [{"shift_eV": -0.994, "weight_percent": 19}, {"shift_eV": 0.196, "weight_percent": 77}]}, "free_electrons": {"undoped_in_a_uniform_background": {"gap_change_eV": -0.166, "optical_mass_in_electron_masses": 0.425, "unscreened_plasma_energy_eV": 4.43}, "undoped_with_rigid_bands": {"optical_mass_in_electron_masses": 0.433, "unscreened_plasma_energy_eV": 4.39, "states_at_the_fermi_level_per_eV_cm3": 7.5e+21}}, "band_at_the_fermi_surface": {"slope_over_the_undoped_band's": 1.01, "at_each_pair_of_k_points": [1.02, 1.01], "with_only_the_seven_nearest_put_down_to_the_array": 0.98, "with_the_array's_own_slowing": 1.04, "weight_kept_percent": 65, "on_the_dopant_percent": 7.4, "mostly_in_its_shell": "p", "on_the_replaced_atom_when_undoped_percent": 1.4}, "scattering_potential_for_electrons_eV_ang3": 200.0, "dopant's_own_levels": [{"shell": "p", "lies": "in the valence band", "mean_eV": -0.96, "range_eV": [-1.55, -0.35], "filled_percent": 100, "on_the_dopant_percent": 29}], "energies_looked_at_eV": [-1.2, 4.8], "notes": ["It's given no Fermi level with the dopant, since the sampled k-points put it 1.04 eV into the band, but the cell's own k-mesh 1.31 eV.", "The mass with the dopant is rough, and may change much with the cell, since the band keeps only 65% of its weight at the sampled k-points."]}, "LAK, a meta-GGA made for gaps and bonding": {"k_mesh": "6×6×6, shifted off Γ", "spin": "It was run without spin.", "outcome": "Each dopant gives 2 free electrons to the host's conduction band, or 6.0×10²¹ cm⁻³.", "undoped_gap_eV": 2.134, "gap_change_eV": -0.724, "conduction_edge": {"shift_eV": -0.513, "weight_kept_percent": 96, "on_the_dopant_percent": 7.5, "split_between": [{"shift_eV": -1.807, "weight_percent": 31}, {"shift_eV": 0.086, "weight_percent": 66}]}, "valence_edge": {"shift_eV": 0.211, "weight_kept_percent": 76, "on_the_dopant_percent": 21.0, "split_between": [{"shift_eV": -0.949, "weight_percent": 20}, {"shift_eV": 0.211, "weight_percent": 76}]}, "free_electrons": {"undoped_in_a_uniform_background": {"gap_change_eV": -0.204, "optical_mass_in_electron_masses": 0.457, "unscreened_plasma_energy_eV": 4.27}, "undoped_with_rigid_bands": {"optical_mass_in_electron_masses": 0.469, "unscreened_plasma_energy_eV": 4.22, "states_at_the_fermi_level_per_eV_cm3": 8.2e+21}}, "band_at_the_fermi_surface": {"slope_over_the_undoped_band's": 1.04, "at_each_pair_of_k_points": [1.05, 1.03], "with_only_the_seven_nearest_put_down_to_the_array": 1.01, "with_the_array's_own_slowing": 1.06, "weight_kept_percent": 64, "on_the_dopant_percent": 7.8, "mostly_in_its_shell": "p", "on_the_replaced_atom_when_undoped_percent": 1.3}, "scattering_potential_for_electrons_eV_ang3": 210.0, "dopant's_own_levels": [{"shell": "p", "lies": "in the valence band", "mean_eV": -0.83, "range_eV": [-1.13, -0.33], "filled_percent": 100, "on_the_dopant_percent": 28}], "energies_looked_at_eV": [-1.2, 4.9], "notes": ["It's given no Fermi level with the dopant, since the sampled k-points put it 0.90 eV into the band, but the cell's own k-mesh 1.19 eV.", "The mass with the dopant is rough, and may change much with the cell, since the band keeps only 64% of its weight at the sampled k-points."]}}, "repeat_in_a_second_code": {"method": "This case was drawn to be run in PBEsol in both VASP and Quantum ESPRESSO 7.5 (PseudoDojo's norm-conserving potentials, at 90 Ry), on the same structure and k-points. That tests the programs and potentials, and not the functional or our unfolding, since both take VASP's weights. Nor are these strains predictions, as the atoms aren't at rest in PBEsol.", "conduction_band's_slope_over_the_undoped_one's": {"VASP": 0.998, "Quantum ESPRESSO": 1.0, "difference_percent": 0}, "linear_strain_over_the_dopants'_density_ang3": {"VASP": 6.62, "Quantum ESPRESSO": 6.6, "difference_percent": 0}}, "run_times": ["PBEsol bands of the doped cell in Quantum ESPRESSO (32 atoms): 70 s on 32 vCPUs (Intel Xeon).", "PBEsol bands of the undoped cell in Quantum ESPRESSO (32 atoms): 71 s on 32 vCPUs (Intel Xeon)."]}